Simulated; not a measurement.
{"formula": "YMn2Al", "space_group": "Pmc2_1", "property": "plasma frequency and Fermi velocity", "method": {"name": "r²SCAN", "program": "The DFT code and BoltzTraP2 26.3.1", "known_error": "In our tests on 28 metals, its plasma frequencies missed the measured ones by 13% in the median and were mostly too high, most of all in the magnets Fe and FeSn, at 1.7 and 2.6 times the measured."}, "notes": ["BoltzTraP2 interpolated the bands from 324 irreducible k-points. The sums over the Fermi surface are at 300 K, without spin–orbit coupling. The plasma frequency is Drude's, unscreened. All electrons are taken to have one mean free path λ, which isn't calculated. Correlations that make electrons heavier are left out.", "These are the figures of the magnetic order that is given, and can change much with that order.", "The remaining notes are on the crystal's structure and ground state.", "r²SCAN can give a metal moments that are too large, or that the real one lacks, and can choose the wrong order.", "r²SCAN's large moments on Mn made several metals' volumes over 5% too large in our tests."], "caution": "Some of these results are doubtful; see the notes after them.", "values": {"plasma_frequency_eV": 1.38, "rms_fermi_velocity_1e5_m_per_s": 2.24, "resistivity_times_mean_free_path_1e-16_ohm_m2": 61.0, "lowest_plasma_frequency_eV": 0.58, "highest_plasma_frequency_eV": 1.72, "resistivity_times_mean_free_path_along_best_axis_1e-16_ohm_m2": 39.2, "resistivity_times_mean_free_path_along_worst_axis_1e-16_ohm_m2": 318}, "structure": {"cell": {"a": 4.218, "b": 7.011, "c": 5.185}, "sites": [["Y", "2a", 0, 0.1793, 0], ["Mn", "2a", 0, 0.3871, 0.4905], ["Mn", "2b", 0.5, 0.4934, 0.7939], ["Al", "2b", 0.5, 0.162, 0.5269]], "relaxed_in": "r²SCAN", "starting_structure": "a calculated one from the Alexandria database"}, "ground_state": {"method": "r²SCAN", "program": "dft", "energy_above_hull_meV_per_atom": 48, "magnetic_order": "antiferromagnetic"}, "notes_on_the_results": {"notes": ["The plasma frequency is 1.72 eV along c, 1.55 along a and 0.58 along b, with a root mean square of 1.38. On their own k-mesh, these sums have 0.28 states per eV and atom at the Fermi level.", "The resistivity times λ is 39.2 × 10⁻¹⁶ Ω m² along c, 48.7 along a and 318 along b, with a harmonic mean of 61.0.", "In this method it has few carriers, whose number rests on a slight overlap of the bands, so these figures are only rough.", "The remaining notes are on the crystal's structure and ground state.", "The crystal's relaxation began in space group Pmma with 8 atoms in the primitive cell, and didn't keep that symmetry.", "Against the structure on which the magnetic orders were first compared, the lowest one's relaxation strains the crystal by up to 2.8% and shifts atoms by up to 0.16 Å."]}, "run_times": {"this_property": ["r²SCAN single point with band energies, 5 runs (16 atoms, 288 k-points, spin-polarised): from 30 s (bands at 60 k-points) to 1.7 min (bands at 320 k-points) on 16 vCPUs (AMD EPYC), summing to 6.0 min.", "BoltzTraP2, band interpolation and Boltzmann transport, 3 runs (16 atoms, 20 bands): from 3 s (60 irreducible k-points) to 5 s (324 irreducible k-points) on 4 vCPUs (AMD EPYC), summing to 12 s.", "Together these used 97 vCPU-minutes."]}}